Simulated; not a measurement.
{"molecule": "AlH2(OH2)", "what": "The cross section and rate for the ionisation of aquadihydridoaluminium by electrons, with its polarisability, in the gas", "formula": "H4AlO", "ligands": {"OH2": "aqua"}, "about": "Each species is calculated as one molecule in vacuum, in its lowest form found. Molecules are chosen to fill series, and some have never been made.", "series": ["The ions of MH2(OH2), in the gas", "The ions of Al(OH2)X2, in the gas", "The ions of AlH2L (L neutral), in the gas", "The ions of AlHₙ(OH2), in the gas"], "method": {"structure": "The lowest form found of the neutral, a doublet, from starts that the learned potential OrbMol-v2 proposed. It was relaxed in ωB97X-D3(BJ), in PySCF.", "cross_section": "The binary-encounter-Bethe (BEB) model of Kim and Rudd (Phys. Rev. A 50, 3954), a formula with no fitted constant, on the binding and kinetic energies of Hartree–Fock orbitals from PySCF 2.15.1. Those are in def2-TZVP. The level with the largest share (97%) of the orbital that ωB97X-D3(BJ)'s ion lacks is moved to ωB97M-V's vertical ionisation energy, as is any that lies above that, and the others keep Hartree–Fock's energies, which are often too deep. The rates depend strongly on those levels, so they're rougher than the peak. It's the total over all the ions that a collision gives, but leaves out excitation followed by autoionisation. Orbitals of like energies are listed together. Atoms beyond Ne have that basis uncontracted, and SBKJC core potentials, after Huo and Kim (Chem. Phys. Lett. 319, 576). Ionisation from those cores is left out.", "on_G₀W₀'s_levels": "The same sum, on ωB97X-D3(BJ)'s orbitals in that basis, with their binding energies from PySCF's G₀W₀ (density-fitted, by analytic continuation), and with no level moved. Each estimates a band of the photoelectron spectrum, without spin–orbit coupling, though beyond about 20 eV a real band often breaks up into satellites. Levels that DFT puts deeper than 40 eV only keep DFT's energies, and are marked so. A level's make-up is Löwdin's, in the free atoms' orbitals. Each spin has levels of its own, which only roughly stand for the ion's multiplets.", "dipole_and_polarisability": "ωB97M-V without its VV10 term, in PySCF, with all electrons in x2c-TZVPPall and diffuse functions. The polarisability is the electronic part alone, from the dipole in small static fields."}, "checks_against_measurements": ["On 13 measured peak cross sections of main-group molecules (etchants, CO2 and halides of Si, Ga, Ge and Sn), BEB on Hartree–Fock's levels is off by a mean of 1.54 Å² (20.6%), and it misses the limits that were set beforehand (20% in values, 50% in their differences, and 85% of those with the right sign). Its mean signed error is -9.8%, and its largest is 3.71 Å². Its differences between related molecules are 38% off, and 10 of the 11 that are clearly not zero have the right sign. On those 13, BEB on G₀W₀'s levels is off by 22.7%, and misses the limits too. On 7 more (alcohols, oxides of nitrogen and C2H2), which are too few to judge, the two are off by 12.5% and 20.6%, or 16.1% and 19.5% with a rough value for SiMe4.", "The rates, and the cross sections away from the peak, aren't checked.", "On 240 measured photoelectron bands up to 20 eV, of 50 small closed-shell molecules with no metal (matched in order), G₀W₀ is off by a mean of 0.24 eV (1.6%) and at most 1.0 eV, which passes the limit of 3% that was set beforehand. On 58 measured first bands of closed shells, many with heavy atoms, G₀W₀ is off by a mean of 0.15 eV (1.3%) and at most 0.5 eV, which passes the limit of 3% that was set beforehand. Radicals' aren't checked.", "On 16 measured polarisabilities (of hydrides, halides, three metallocenes and OsO4), ωB97M-V is off by a mean of 0.31 Å³ (3.6%), which passes the limit of 6% that was set beforehand, as do its trends. It had no case like this one, so this counts as unchecked."], "vertical_ionisation_energy_eV": {"ωB97M-V": 6.58, "PBE0-D3(BJ)": 6.82, "r²SCAN-D4": 6.87, "B2GP-PLYP-D3(BJ)": 6.7, "CCSD(T)": 6.71}, "Hartree–Fock_orbitals_[binding_eV,kinetic_eV,electrons]": [[7.1, 9.9, 1, "moved to the ionisation energy"], [10.7, 12.7, 1], [11.1, 12.9, 1], [12.8, 15.9, 1], [13.6, 17.5, 1], [17.2, 57.3, 2], [19.3, 52.9, 2], [22.2, 49.4, 2], [39.4, 71.6, 2], [562.1, 794.4, 2]], "BEB_cross_section_Å²": {"8 eV": 0.49, "10 eV": 1.1, "12 eV": 1.75, "15 eV": 2.86, "20 eV": 4.34, "30 eV": 6.11, "50 eV": 7.05, "70 eV": 6.96, "100 eV": 6.43, "200 eV": 4.8, "500 eV": 2.72, "1000 eV": 1.63}, "its_peak": {"eV": 56, "Å²": 7.07}, "BEB_rate_coefficient_for_Maxwellian_electrons_m³_per_s": {"kT = 2 eV": {"value": 1.2e-15, "with_the_methods'_highest_and_lowest_ionisation_energies": [1e-15, 1.2e-15]}, "kT = 3 eV": {"value": 5.3e-15, "with_the_methods'_highest_and_lowest_ionisation_energies": [4.6e-15, 5.3e-15]}, "kT = 5 eV": {"value": 2.1e-14, "with_the_methods'_highest_and_lowest_ionisation_energies": [1.9e-14, 2.1e-14]}, "kT = 10 eV": {"value": 7.2e-14, "with_the_methods'_highest_and_lowest_ionisation_energies": [6.8e-14, 7.2e-14]}}, "on_G₀W₀'s_levels": {"G₀W₀_levels_[binding_eV,kinetic_eV,electrons,make-up]": [[6.9, 10.4, 1, "64% Al 3p, 21% Al 3s"], [10.4, 12.9, 1, "67% H 1s, 31% Al 3p"], [10.7, 13.1, 1, "68% H 1s, 29% Al 3p"], [12.3, 20.4, 1, "50% H 1s, 29% Al 3s"], [12.8, 23.0, 1, "44% H 1s, 31% Al 3s"], [15.6, 54.4, 2, "84% O 2p"], [17.8, 52.2, 2, "77% O 2p"], [21.2, 50.4, 2, "70% O 2p, 27% H 1s"], [34.8, 72.1, 2, "70% O 2s, 23% H 1s"], [525.5, 793.8, 2, "100% O 1s", "DFT's"]], "BEB_cross_section_Å²": {"8 eV": 0.31, "10 eV": 0.859, "12 eV": 1.55, "15 eV": 2.73, "20 eV": 4.33, "30 eV": 6.21, "50 eV": 7.26, "70 eV": 7.21, "100 eV": 6.69, "200 eV": 5.01, "500 eV": 2.84, "1000 eV": 1.7}, "its_peak": {"eV": 57, "Å²": 7.3}, "BEB_rate_coefficient_for_Maxwellian_electrons_m³_per_s": {"kT = 2 eV": 9.8e-16, "kT = 3 eV": 4.6e-15, "kT = 5 eV": 1.9e-14, "kT = 10 eV": 7.1e-14}, "agreement": "Its first level, at 6.94 eV, is 6% above ωB97M-V's vertical ionisation energy. Its peak is 3% above that on Hartree–Fock's levels, and its rate at kT = 3 eV is 13% below theirs."}, "in_ωB97M-V": {"dipole_moment_D": 4.18, "mean_polarisability_Å³": 8.2}, "atoms_in_ωB97X-D3(BJ)_Å": "Al 0.000 0.000 0.000; H -0.802 -1.336 0.405; H -0.845 1.175 -0.704; O -0.186 0.829 1.891; H -0.680 1.657 1.853; H -0.663 0.230 2.478", "run_times": ["ωB97X-D3(BJ) relaxations of a neutral species, with its vibrations, and its single points in four functionals and with spin–orbit coupling, and its ions at that structure, its Hartree–Fock orbitals and its dipole in small fields, in PySCF (6 atoms): 168 s on 4 vCPUs (Intel Xeon).", "ωB97X-D3(BJ) single points of a neutral and its cation, with the neutral's Hartree–Fock orbitals and G0W0 levels, in PySCF (6 atoms): 19 s on 4 vCPUs (Intel Xeon)."]}